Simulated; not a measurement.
{"formula": "La4NiB14", "space_group": "P4/mnc", "property": "optical response and colour of a metal", "method": {"name": "r²SCAN", "program": "dft", "known_error": "In our tests on 21 metals, its reflectance near 633 nm missed the measured one by 4 percentage points in the median, but by 19 to 28 in copper, TiN and AuAl₂, and in an earlier test by 38 in VN."}, "notes": ["The spectrum is that of independent particles, without local fields or spin–orbit coupling. The free electrons' damping isn't calculated, but taken as 0.1 eV. The transitions between bands are smeared by 0.1 eV, and their lifetimes, which would smooth peaks and dips, are left out.", "A reflectance is a flat surface's at normal incidence, and the colour is that of its mirror reflection in daylight. They and ε are means over polarisations. The film is free-standing and has that mean ε, and the sunlight is AM1.5G. The sphere is far smaller than the wavelength, and a value for a range is a mean over photon energy.", "r²SCAN misplaces the f levels of La, so the transitions from or to them are unreliable.", "The lowest plasmon is taken as the first energy at which ε₁ rises through zero with an ε₂ under 2, or under 5 if that zero is sharp. The strongest peak of energy loss can lie far higher. Over 8 eV ε₁ often grazes zero, so the plasmon can be many eV wide, and another zero could have counted. Its energy hasn't been tested against measurement."], "structure": {"cell": {"a": 7.471, "c": 7.947}, "sites": [["La", "8h", 0.1908, 0.3293, 0], ["Ni", "2a", 0, 0, 0], ["B", "4e", 0, 0, 0.3886], ["B", "8g", 0.0944, 0.5944, 0.25], ["B", "16i", 0.0403, 0.8301, 0.2361]], "relaxed_in": "r²SCAN", "starting_structure": "a guess, made by putting other elements into another crystal's structure, and relaxing or resizing it with learned potentials"}, "values": {"unscreened_plasma_energy_of_free_electrons_eV": 2.2, "least_unscreened_plasma_energy_over_polarisations_eV": 1.97, "polarisation_of_plasmon_and_onset": "along c", "lowest_plasmon_eV": 15.76, "interband_onset_eV": null, "reflectance_percent": {"450 nm": 34, "550 nm": 38, "633 nm": 42, "650 nm": 43}, "permittivity_at_633_nm": {"ε1": 2.0, "ε2": 10}, "interband_ε2": {"0.5 eV": 73, "0.75 eV": 35, "1 eV": 23, "1.25 eV": 17, "1.5 eV": 13, "2 eV": 9.9, "3 eV": 9.8, "5 eV": 8.3}, "colour_CIELAB": {"L*": 68, "a*": 1, "b*": 4, "C*": 4}, "sunlight_absorbed_by_an_opaque_piece_percent": 52, "daylight_through_a_10_nm_film_percent": 41, "width_of_hyperbolic_range_eV": 0.0, "absorption_of_a_small_sphere_in_water_um2_per_um3": {"400 to 700 nm": 18, "700 to 1350 nm": 8.0}, "mean_interband_ε2_from_800_to_2500_nm": 28}, "ground_state": {"method": "r²SCAN", "program": "dft", "energy_above_hull_meV_per_atom": 85, "magnetic_order": "none"}, "notes_on_the_results": {"notes": ["The free electrons' plasma energy is 2.20 eV (2.0 across c and 2.6 along c). The plasmon is given for light polarised along c, where the crystal conducts best. That polarisation's ε₁ first rises through zero at 2.28 eV, but with an ε₂ of 8.2 that is too damped to count as a plasmon. The lowest zero that is sharp, or has little loss, is the plasmon at 15.76 eV.", "For light polarised along c, the ε₂ of the transitions between bands is already over 1 at 0.3 eV, the lowest energy that is looked at, so no onset is given. A clear window, in which it stays under 1 just above the plasmon, is looked for only where the plasmon lies under 5 eV.", "At 633 nm, by axis, ε is 4.5 + 11i across c and −3.0 + 9.5i along c. Depending on the polarisation, it reflects 38% across c and 49% along c, a contrast of 11 points.", "The absorption of a small sphere of it in water has no strong, clear peak between 0.5 and 5 eV, but rises to 38 μm² per μm³ by 5 eV. The sphere's plasmon needs ε₁ near −3.5 and a small ε₂.", "From 1.03 eV to 2.28 eV, ε₁ is negative for one polarisation and positive for another, and that is the widest of several such stretches. But to count as hyperbolic it has to be larger in size than ε₂ in both, and no such range is 0.05 eV wide. Within that stretch it comes nearest at 1.91 eV, where ε is 4.2 + 11i across c and −3.9 + 10i along c."]}, "run_times": {"this_property": ["r²SCAN single point with independent-particle optics (38 atoms, 128 k-points, 354 bands, k·p interpolation between the k-points): 1.7 min on 16 vCPUs (Intel Xeon)."]}}